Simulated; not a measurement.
{"material": "amorphous SiO₂/largely crystalline HfO₂ with an oxide layer of 75% Gd and 25% Ba", "family": "dipole layers between amorphous silica and largely crystalline hafnia", "design": {"dopant": "Ba", "codopant": "Gd", "share": 75}, "added_cations_1e14_per_cm2": {"Ba": 1.81, "Gd": 5.44}, "method": "Learned potentials made this structure. NEP89 quenched the two films, and PET-MAD relaxed them, and then, with every mass set to 25 u, melted the middle of the stack at 5000 K, held it at 3200 K for 4.5 ps, cooled it to 1400 K in 9 ps and then to 100 K, and relaxed it. r²SCAN in VASP at 420 eV (PAW, Γ point, dipole correction) then relaxed it for up to 12 steps, towards 0.12 eV/Å. Atoms tagged 0 stayed where the potentials put them, and those tagged 2 moved as one body. A threshold shift is the vacuum step of a blank, which is the same stack with a layer of HfO₂, less this stack's. The learned potential is poor for open 4f shells, so it melted Y in place of Gd, and only the DFT relaxation tells the two apart. There Gd is trivalent, with its 4f electrons held in the core, so their levels are left out of the gap. Our DFT code has no PAW file of Eu, Gd or Yb with 4f in the core, so VASP calculated these cells. The undoped ones are our DFT code's.", "check_against_measurements": "This method missed its check: for six elements, differences between mean shifts were 0.32 V off, where 0.25 was allowed and predicting no change gives 0.44. That supports a large change's direction, and not its size. The other quantities are unchecked. No measured shift was compared for Ba. Measured with Gd alone, in other stacks: about −0.35 V from a cap of unknown dose, though +0.11 V without the gate's silicon overlayer (Caraveo-Frescas et al., Applied Physics Letters, 2012).", "limits": "There is no silicon channel, gate metal or fixed charge, and the layer was put at the interface by hand. The potentials have no explicit long-range electrostatics. PET-MAD's energies favour large dipoles more than r²SCAN's do, so it probably exaggerates differences between layers. The slab's free faces can set its gap. The melt's height is fixed by an assumed volume for each oxide, which the added thickness mostly repeats.", "note": "This is one small glass. Its step scatters from glass to glass by 0.6 to 1.2 V, depending on the layer, so only the mean of many is a prediction. A state's shares are of its weight inside VASP's PAW spheres, and another division would give other shares.", "zero_of_the_shifts": "The blank only adds HfO₂ to HfO₂, which should shift nothing, yet its vacuum step lies 0.26 ± 0.05 V from that of the stack with no layer, for an unknown cause. So the zero of these shifts is unsure by about that much, and those from the blank were mostly more negative than the measured ones.", "threshold_shift_of_all_cells_V": {"mean": -0.857, "standard_error": 0.074, "cells": 128, "mean_from_the_stack_with_no_layer": -0.592}, "r2SCAN": {"vacuum_step_hafnia_less_silica_eV": -0.059, "slab_gap_eV": 3.925, "highest_filled_state_shares": {"Si": 0.0, "O": 0.89, "Hf": 0.1, "Gd": 0.01, "Ba": 0.0}, "lowest_empty_state_shares": {"Si": 0.28, "O": 0.48, "Hf": 0.02, "Gd": 0.19, "Ba": 0.03}, "threshold_shift_V": -1.724, "largest_force_left_eV_per_angstrom": 0.107, "dopants": {"Ba": {"effective_coordination_number": 5.31, "oxygen_bond_angstrom": 2.845, "share_of_its_oxygens_on_Si": 1.0, "share_of_its_oxygens_on_Hf": 0.08}, "Gd": {"effective_coordination_number": 5.34, "oxygen_bond_angstrom": 2.271, "share_of_its_oxygens_on_Si": 0.67, "share_of_its_oxygens_on_Hf": 0.56}}, "Si_O_Si_bridges": 38, "oxygens_on_one_Si": 20, "O_O_bonds": 0}, "structure_from_the_learned_potentials": {"cell_angstrom": [10.5, 10.5, 30.0], "elements": "Si Si Si O O Si O Si O O O O O Si O Si O Si O O O Si O O Si O O O O O Si Si Si O Si Si O Si O O O O Si O Si O O O O O Si Si O O O Si Si O O O Si O O Si O O O O O O O O O O Hf O Hf Hf Hf O O Hf O O O O O O Hf Hf O Hf Hf O O Hf Hf O O Hf Hf Hf O O O Hf O Hf O Hf Hf O O O O O Hf O O Hf O O O O O O O O O O Hf O O O O O Hf O O Hf O O O Hf O O Gd O Ba O O Gd O O O Gd O O O Gd Gd Ba Gd", "tags": "0111111110000101010111011111001000110011111001111100000000010000100101112111222211211221122121221212212121112212111211221111212112112221212222211111111111111111111", "positions_angstrom": [[6.223, 4.49, 6.823], [6.592, 4.664, 9.762], [8.281, 2.635, 10.943], [5.619, 6.873, 15.836], [1.8, 10.257, 14.722], [1.304, 6.01, 10.849], [1.025, 4.929, 9.677], [9.425, 7.154, 16.951], [10.154, 6.616, 18.36], [4.187, 0.811, 6.173], [7.568, 8.087, 6.274], [6.368, 3.982, 8.351], [7.666, 4.291, 6.075], [2.154, 3.822, 12.916], [9.73, 7.758, 7.756], [4.123, 1.957, 12.024], [4.166, 2.169, 8.367], [6.918, 2.645, 13.556], [9.373, 4.705, 8.01], [8.245, 2.268, 12.535], [3.11, 1.047, 12.881], [0.899, 0.293, 15.94], [4.89, 8.663, 6.628], [0.872, 2.87, 12.952], [6.628, 9.005, 12.332], [7.742, 5.846, 9.809], [6.648, 7.556, 11.509], [6.804, 10.047, 11.087], [3.679, 10.112, 8.466], [10.27, 10.38, 7.483], [7.395, 0.024, 9.668], [9.988, 9.17, 8.497], [6.169, 7.696, 7.083], [6.127, 0.39, 8.648], [6.55, 6.95, 10.03], [4.871, 8.22, 16.295], [9.416, 6.224, 5.726], [9.2, 7.764, 6.221], [9.581, 3.434, 10.369], [2.398, 7.236, 10.578], [9.918, 0.458, 15.227], [1.123, 9.56, 11.695], [1.185, 8.403, 10.621], [8.571, 9.499, 9.174], [10.389, 3.931, 9.022], [5.394, 5.736, 10.164], [8.218, 1.38, 9.958], [6.922, 3.521, 10.819], [1.641, 5.306, 12.294], [6.976, 1.587, 14.821], [9.216, 4.729, 6.38], [3.746, 9.859, 6.846], [6.428, 7.874, 8.707], [5.076, 3.48, 6.218], [2.205, 9.547, 6.306], [0.645, 10.102, 6.15], [0.906, 2.618, 6.481], [0.977, 9.071, 9.117], [0.717, 1.18, 5.678], [3.342, 3.386, 11.826], [3.995, 2.358, 6.747], [5.842, 6.102, 6.785], [2.51, 2.918, 6.355], [4.596, 0.791, 9.129], [4.42, 1.113, 10.674], [0.59, 2.769, 8.1], [10.373, 3.712, 5.804], [0.088, 7.138, 11.004], [10.183, 8.895, 5.455], [7.839, 8.979, 13.389], [5.184, 9.07, 13.016], [4.215, 8.506, 17.769], [9.797, 4.672, 22.723], [6.57, 9.02, 19.43], [9.775, 2.434, 20.379], [1.212, 1.84, 16.34], [1.048, 0.537, 23.016], [6.297, 8.446, 24.113], [2.793, 3.199, 24.115], [6.297, 9.92, 22.724], [2.653, 3.106, 18.439], [0.966, 10.19, 19.256], [6.296, 1.947, 22.53], [0.996, 0.793, 20.912], [7.966, 0.711, 20.708], [4.545, 1.902, 24.488], [1.047, 1.908, 24.488], [4.585, 3.233, 20.432], [6.274, 2.249, 20.474], [9.796, 3.201, 24.115], [2.798, 9.922, 22.729], [9.859, 7.173, 20.333], [6.294, 3.198, 24.115], [9.659, 9.081, 19.806], [1.047, 7.156, 24.489], [9.8, 8.45, 24.117], [2.902, 3.193, 16.358], [2.797, 1.95, 22.53], [6.249, 6.143, 18.762], [4.546, 0.536, 23.015], [4.544, 5.784, 23.008], [5.976, 1.904, 16.715], [6.3, 7.196, 22.526], [4.561, 5.959, 20.943], [8.042, 1.903, 24.486], [4.638, 9.964, 19.27], [1.468, 4.622, 16.723], [2.915, 2.186, 20.33], [8.047, 7.153, 24.482], [1.046, 5.789, 23.012], [8.13, 10.144, 18.942], [1.043, 4.35, 24.542], [2.857, 0.48, 19.052], [2.654, 6.098, 18.637], [4.349, 8.429, 20.494], [4.545, 4.344, 24.536], [1.268, 4.561, 18.726], [1.007, 6.055, 20.817], [9.803, 1.952, 22.532], [2.797, 8.448, 24.115], [3.471, 8.183, 15.402], [5.733, 9.561, 15.895], [7.965, 3.284, 20.476], [9.867, 1.033, 18.796], [8.045, 4.345, 24.538], [7.831, 0.658, 17.19], [9.799, 9.922, 22.728], [9.956, 3.633, 18.648], [0.14, 7.39, 15.882], [6.296, 4.669, 22.723], [2.906, 6.999, 20.406], [5.823, 1.159, 18.673], [4.548, 7.151, 24.482], [2.795, 7.199, 22.528], [9.807, 7.202, 22.529], [4.871, 3.689, 16.685], [8.045, 5.784, 23.011], [1.033, 9.779, 17.198], [2.793, 4.672, 22.727], [8.046, 0.534, 23.015], [4.549, 9.592, 24.54], [8.045, 9.594, 24.541], [1.049, 9.598, 24.545], [6.143, 7.16, 20.339], [6.994, 4.211, 13.92], [8.601, 8.563, 17.218], [0.883, 0.709, 13.022], [1.178, 3.334, 20.511], [9.357, 5.78, 13.902], [2.886, 4.06, 14.34], [1.684, 8.374, 19.481], [6.524, 5.21, 16.963], [7.444, 3.24, 17.055], [5.52, 2.185, 12.806], [8.495, 6.024, 16.255], [1.978, 7.615, 17.122], [8.092, 6.465, 20.813], [4.621, 0.698, 20.932], [4.086, 1.418, 15.941], [7.946, 9.834, 15.415], [4.001, 10.265, 14.473], [4.697, 6.153, 13.465], [9.39, 2.341, 17.01]]}, "structure_after_r2SCAN": {"cell_angstrom": [10.5, 10.5, 30.0], "elements": "Si Si Si O O Si O Si O O O O O Si O Si O Si O O O Si O O Si O O O O O Si Si Si O Si Si O Si O O O O Si O Si O O O O O Si Si O O O Si Si O O O Si O O Si O O O O O O O O O O Hf O Hf Hf Hf O O Hf O O O O O O Hf Hf O Hf Hf O O Hf Hf O O Hf Hf Hf O O O Hf O Hf O Hf Hf O O O O O Hf O O Hf O O O O O O O O O O Hf O O O O O Hf O O Hf O O O Hf O O Gd O Ba O O Gd O O O Gd O O O Gd Gd Ba Gd", "tags": "0111111110000101010111011111001000110011111001111100000000010000100101112111222211211221122121221212212121112212111211221111212112112221212222211111111111111111111", "positions_angstrom": [[6.223, 4.49, 6.823], [6.606, 4.654, 9.763], [8.313, 2.634, 10.914], [5.845, 6.95, 15.711], [1.968, 10.21, 14.644], [1.403, 6.002, 10.774], [1.05, 4.93, 9.617], [9.601, 7.206, 16.819], [10.389, 6.699, 18.199], [4.187, 0.811, 6.173], [7.568, 8.087, 6.274], [6.368, 3.982, 8.351], [7.666, 4.291, 6.075], [2.265, 3.837, 12.831], [9.73, 7.758, 7.756], [4.198, 1.974, 11.996], [4.166, 2.169, 8.367], [6.99, 2.648, 13.508], [9.373, 4.705, 8.01], [8.295, 2.233, 12.483], [3.156, 1.087, 12.827], [1.099, 0.294, 15.858], [4.89, 8.663, 6.628], [0.987, 2.886, 12.822], [6.821, 8.992, 12.3], [7.775, 5.819, 9.741], [6.839, 7.571, 11.447], [6.924, 10.105, 11.111], [3.679, 10.112, 8.466], [10.27, 10.38, 7.483], [7.419, 0.058, 9.651], [9.988, 9.17, 8.497], [6.169, 7.696, 7.083], [6.127, 0.39, 8.648], [6.614, 6.943, 10.008], [5.055, 8.26, 16.212], [9.416, 6.224, 5.726], [9.2, 7.764, 6.221], [9.603, 3.458, 10.37], [2.47, 7.222, 10.414], [10.119, 0.48, 15.135], [1.281, 9.516, 11.681], [1.276, 8.39, 10.587], [8.571, 9.499, 9.174], [10.389, 3.931, 9.022], [5.442, 5.749, 10.193], [8.253, 1.424, 9.866], [6.94, 3.507, 10.806], [1.784, 5.327, 12.206], [7.116, 1.594, 14.759], [9.216, 4.729, 6.38], [3.746, 9.859, 6.846], [6.428, 7.874, 8.707], [5.076, 3.48, 6.218], [2.205, 9.547, 6.306], [0.645, 10.102, 6.15], [0.906, 2.618, 6.481], [0.977, 9.071, 9.117], [0.717, 1.18, 5.678], [3.476, 3.418, 11.749], [3.995, 2.358, 6.747], [5.842, 6.102, 6.785], [2.51, 2.918, 6.355], [4.596, 0.791, 9.129], [4.489, 1.098, 10.668], [0.59, 2.769, 8.1], [10.373, 3.712, 5.804], [0.188, 7.129, 11.01], [10.183, 8.895, 5.455], [8.096, 8.892, 13.291], [5.403, 9.036, 13.015], [4.381, 8.557, 17.674], [10.028, 4.751, 22.574], [6.782, 9.115, 19.314], [9.999, 2.479, 20.259], [1.453, 1.844, 16.204], [1.28, 0.616, 22.867], [6.528, 8.524, 23.964], [3.024, 3.278, 23.966], [6.528, 9.998, 22.575], [2.872, 3.125, 18.323], [1.175, 10.228, 19.159], [6.528, 2.026, 22.381], [1.214, 0.848, 20.786], [8.204, 0.782, 20.587], [4.776, 1.981, 24.339], [1.278, 1.986, 24.339], [4.806, 3.284, 20.29], [6.493, 2.31, 20.349], [10.028, 3.28, 23.966], [3.03, 10.001, 22.58], [10.113, 7.244, 20.197], [6.525, 3.276, 23.966], [9.858, 9.143, 19.688], [1.278, 7.234, 24.34], [10.031, 8.529, 23.968], [3.084, 3.216, 16.276], [3.028, 2.028, 22.381], [6.438, 6.305, 18.622], [4.778, 0.614, 22.866], [4.776, 5.862, 22.86], [6.16, 1.954, 16.634], [6.531, 7.274, 22.377], [4.803, 6.051, 20.808], [8.274, 1.981, 24.337], [4.857, 10.024, 19.14], [1.698, 4.677, 16.65], [3.148, 2.217, 20.207], [8.279, 7.231, 24.333], [1.277, 5.867, 22.863], [8.356, 10.211, 18.85], [1.274, 4.428, 24.393], [3.062, 0.498, 18.95], [2.875, 6.136, 18.543], [4.56, 8.505, 20.354], [4.777, 4.422, 24.387], [1.51, 4.596, 18.658], [1.234, 6.082, 20.674], [10.034, 2.03, 22.383], [3.029, 8.526, 23.966], [3.667, 8.173, 15.302], [5.906, 9.617, 15.851], [8.189, 3.328, 20.337], [10.099, 1.091, 18.68], [8.276, 4.424, 24.389], [8.042, 0.718, 17.102], [10.03, 10.001, 22.579], [10.19, 3.7, 18.553], [0.262, 7.496, 15.695], [6.527, 4.748, 22.574], [3.141, 7.065, 20.286], [6.032, 1.223, 18.559], [4.78, 7.229, 24.333], [3.027, 7.278, 22.379], [10.039, 7.28, 22.38], [5.048, 3.735, 16.527], [8.277, 5.863, 22.862], [1.21, 9.799, 17.126], [3.025, 4.75, 22.578], [8.278, 0.612, 22.866], [4.78, 9.671, 24.391], [8.277, 9.673, 24.392], [1.28, 9.676, 24.396], [6.375, 7.266, 20.225], [7.001, 4.222, 13.814], [8.775, 8.6, 17.144], [0.928, 0.708, 12.987], [1.417, 3.363, 20.39], [9.455, 6.278, 13.666], [3.012, 4.064, 14.247], [1.831, 8.399, 19.434], [6.717, 5.262, 16.864], [7.627, 3.272, 16.962], [5.588, 2.12, 12.8], [8.678, 6.092, 16.097], [2.137, 7.599, 17.004], [8.335, 6.564, 20.652], [4.852, 0.763, 20.791], [4.277, 1.45, 15.89], [8.116, 9.851, 15.365], [4.176, 10.315, 14.393], [4.839, 6.071, 13.492], [9.611, 2.43, 16.88]]}, "run_times": ["melt and quench of 2 cells with the learned potential PET-MAD, 64 runs (163 atoms): 2,073 to 5,103 s each on 4 vCPUs (AMD EPYC, Intel Xeon).", "r²SCAN relaxation in VASP, 128 runs (163 atoms): 1,079 to 4,768 s each on 16 vCPUs (AMD EPYC, Intel Xeon).", "HSE06 single point in VASP, 4 runs (163 atoms): 1,829 to 2,457 s each on 16 vCPUs (AMD EPYC, Intel Xeon)."]}